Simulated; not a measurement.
{"material": "amorphous Hf₈₅Al₁₅ oxide", "nominal_atomic_percent": {"Al": 5.13, "Hf": 29.06, "O": 65.81}, "how_its_cells_were_made": "The learned potential PET-MAD-S 1.6 cooled 6 melts of about 100 atoms (starting temperature 4300 to 4500 K) at 94 to 280 K/ps, with its pressure corrected to DFT's, to 45% of their starting temperature, and then to 300 K in a few ps. VASP, in r²SCAN+rVV10 without spin, then relaxed each glass's atoms and volume at 0 K. Springs kept the hot anions from pairing. So fast a quench leaves more disorder than a real glass has, and the composition may really crystallise or unmix.", "cell": "Number 3 of 6. One cell's values scatter about the glass's.", "atoms_in_the_cell": {"Al": 6, "Hf": 29, "O": 67}, "structure": {"method": "A learned potential's quench, last relaxed in r²SCAN+rVV10 by our DFT code.", "cubic_cell_side_angstrom": 10.681, "positions_angstrom": {"Al": [[7.49, 1.91, 3.29], [4.43, 4.05, 6.91], [3.51, 3.03, 3.95], [6.5, 8.94, 10.05], [6.75, 2.14, 7.86], [9.14, 10.15, 1.73]], "Hf": [[6.25, 5.14, 4.15], [4.29, 3.86, 9.84], [8.97, 10.53, 7.96], [0.8, 1.21, 10.5], [9.08, 3.14, 5.29], [3.4, 7.71, 4.14], [1.21, 7.3, 7.09], [0.61, 2.58, 2.75], [2.55, 10.55, 2.82], [5.81, 10.11, 2.38], [8.64, 7.74, 4.56], [4.4, 0.56, 9.99], [9.01, 7.33, 9.65], [8.71, 4.37, 1.72], [0.73, 4.94, 0.08], [0.36, 5.51, 4.35], [2.77, 8.35, 10.54], [1.51, 0.16, 7.91], [4.24, 8.73, 7.47], [9.11, 3.87, 8.55], [7.68, 1.68, 0.18], [0.17, 7.79, 1.78], [1.48, 3.38, 6.97], [0.2, 9.91, 5.04], [7.02, 10.41, 5.32], [4.02, 1.09, 6.03], [5.98, 6.67, 1.14], [6.65, 5.99, 7.31], [3.51, 5.23, 2.06]], "O": [[9.57, 5.99, 0.47], [7.65, 3.54, 7.11], [6.43, 0.07, 10.43], [9.44, 8.68, 0.71], [8.4, 1.18, 4.82], [5.3, 5.18, 5.91], [5.24, 2.4, 6.88], [1.87, 9.07, 4.11], [4.9, 6.53, 3.18], [6.45, 8.65, 1.2], [3.97, 7.16, 0.92], [3.38, 2.19, 10.33], [5.17, 4.85, 0.73], [8.48, 3.66, 10.5], [9.85, 9.38, 3.19], [4.72, 9.04, 9.61], [0.29, 4.69, 8.88], [7.25, 6.59, 5.38], [4.75, 4.03, 3.28], [3.09, 3.98, 8.11], [10.58, 10.49, 9.18], [7.19, 3.42, 4.33], [7.68, 0.39, 2.07], [8.03, 9.08, 9.07], [7.33, 5.72, 2.39], [9.6, 0.83, 0.68], [1.72, 9.1, 1.51], [4.98, 9.96, 5.89], [4.2, 0.08, 1.31], [1.24, 6.99, 0.24], [8.42, 5.8, 8.32], [3.29, 3.44, 5.62], [3.75, 0.13, 7.91], [1.67, 1.19, 1.62], [7.14, 2.83, 1.73], [0.31, 3.04, 0.61], [2.11, 1.44, 6.43], [1.16, 2.06, 8.71], [0.5, 3.4, 4.73], [2.12, 6.4, 3.22], [4.25, 9.28, 3.31], [7.09, 0.48, 7.24], [8.46, 1.72, 8.86], [5.88, 2.31, 9.49], [6.06, 0.88, 3.9], [2.65, 7.8, 8.57], [10.45, 7.65, 8.37], [6.9, 7.06, 10.08], [1.29, 5.42, 6.25], [2.34, 10.4, 9.93], [3.51, 1.29, 4.03], [5.42, 4.8, 8.36], [0.05, 4.69, 2.36], [8.72, 9.31, 5.95], [5.91, 7.77, 7.56], [0.81, 0.75, 3.88], [9.8, 6.83, 3.16], [2.37, 3.64, 2.79], [9.21, 5.1, 4.95], [3.37, 7.47, 6.08], [7.1, 8.96, 3.87], [10.14, 3.1, 7.01], [9.24, 2.75, 3.02], [10.64, 7.58, 5.4], [2.7, 4.75, 0.24], [1.56, 9.29, 6.62], [10.43, 0.37, 6.69]]}}, "density": {"method": "The volume that VASP's r²SCAN+rVV10 gave after the learned potential's quench.", "known_error": "It was 4% from the measured density (root mean square) in 45 oxide glasses and dense films.", "g_per_cm3": 8.74}, "thermal_conductivity": {"method": "Calculated by the harmonic theory of Allen and Feldman, in r²SCAN+rVV10 without spin, by our plane-wave PAW DFT code. That relaxed the cell's atoms again at its volume, to 0.003 eV/Å, and found its force constants by perturbation theory, at 500 eV and Γ. They were interpolated to 4×4×4 wavevectors, with the long-ranged forces of the Born charges. A mode's diffusivity sums its couplings to the others by the heat flux, and we gave that sum's delta function a Gaussian's standard deviation of 1.2 meV, which is four spacings of the lower half of the modes. The modes have Bose–Einstein statistics, and the structure is frozen at every temperature. Anharmonicity, the long free paths of sound waves, any electrons' heat and a film's interfaces are left out.", "known_error": "It usually reads low, and it failed its check on films. For about 55 bulk oxide glasses at room temperature, it gave a median 0.8 of the measured value, and 0.65 to 1.1 for eight in ten. About a quarter of those were measured as diffusivities, which we multiplied by our own heat capacities. For 19 oxide and nitride films the median was 0.8 too, but that range was 0.5 to 1.6, and it predicted the changes between one laboratory's films no better than assuming none. In–Zn and In–Ga–Zn oxides read 0.45 to 0.75, and no oxide of Hf or Zr could be checked. Other temperatures are nearly unchecked, and the cold values can be much lower still, as Si₃N₄'s was at 100 K.", "at_300_k_w_per_m_k": 0.862, "along_x_y_and_z_at_300_k_w_per_m_k": [0.882, 0.822, 0.881], "by_temperature_w_per_m_k": {"100 K": 0.407, "150 K": 0.568, "200 K": 0.696, "250 K": 0.792, "300 K": 0.862, "400 K": 0.951, "500 K": 1.0, "600 K": 1.03}}, "dielectric_response": {"method": "Perturbation theory in r²SCAN+rVV10 by our DFT code, on a shifted 2×2×2 mesh, with the ions' part from the harmonic modes at Γ. One soft mode can dominate that part in a cell.", "known_error": "These weren't themselves checked against measurements. In 356 oxide cells both constants were a median 2% above those of a method in VASP, whose static constant erred by about 25% against measured oxides. That one was 1.6 to 1.8 times too high for five of nine films with much La or Zr, and only 0.4 to 0.6 of the four highest measured constants, those of Nb₂O₅, SrTa₂O₆, LaLuO₃ and a bismuth borate.", "electronic_dielectric_constant": 4.18, "static_dielectric_constant": 18.1, "mean_born_charges_e": {"Al": 2.95, "Hf": 4.94, "O": -2.4}}, "notes_on_the_results": {"remarks": ["1 of the 6 melts showed Bragg peaks at first, and ended amorphous only when cooled again, faster."]}, "run_times": ["r²SCAN+rVV10 relaxation, perturbation theory with a field and Allen–Feldman sums in our DFT code (102 atoms): 962 s on 16 vCPUs (AMD EPYC)."]}